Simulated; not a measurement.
{"formula": "Tl2CdBr4", "space_group": "Pbam", "property": "electric field gradients and quadrupole couplings", "method": {"name": "r²SCAN+rVV10", "program": "dft", "known_error": "In our tests on 74 crystals, 83 quadrupole couplings of various elements lay typically 10% from the measured ones, and within 25% four times in five, though small ones can be far off."}, "notes": ["The gradients are for atoms at rest. Vzz is the tensor's principal value of largest size. A coupling is the size of eQVzz/h, for the isotope's tabulated quadrupole moment Q (Stone, IAEA, INDC(NDS)-0833, 2021). A site's number counts its element's sites in the structure's order.", "Spin–orbit coupling is left out, which can move the gradients at and beside Tl. In our tests it moved some heavy elements' by next to nothing, and Bi's in Bi₂Se₃ by over half.", "We haven't compared a gradient at Tl with measurement, so the known error doesn't cover it.", "The remaining notes are on the crystal's structure and ground state.", "Without spin–orbit coupling, the gap in r²SCAN+rVV10 of a halide of Tl or Pb is typically about 10% too narrow.", "With spin–orbit coupling a gap in r²SCAN+rVV10 is usually too narrow, so it needn't be nearer the real one than the gap without."], "values": {"sites": {"Tl": {"Vzz_1e21_V_per_m2": -6.2, "asymmetry": 0.38}, "Cd": {"Vzz_1e21_V_per_m2": -4.65, "asymmetry": 0.63}, "Br1": {"Vzz_1e21_V_per_m2": -9.32, "asymmetry": 0.6, "Vzz_axis": "at 87° to its shortest bond (to Cd)", "isotope": "79Br", "quadrupole_coupling_size_MHz": 69.6, "highest_NQR_line_MHz": 36.8}, "Br2": {"Vzz_1e21_V_per_m2": 8.82, "asymmetry": 0.73, "Vzz_axis": "towards a neighbouring Cd", "isotope": "79Br", "quadrupole_coupling_size_MHz": 65.8, "highest_NQR_line_MHz": 35.7}}}, "structure": {"cell": {"a": 8.584, "b": 12.452, "c": 4.214}, "sites": [["Tl", "4g", 0.0811, 0.3291, 0], ["Cd", "2b", 0, 0, 0.5], ["Br", "4g", 0.199, 0.0672, 0], ["Br", "4h", 0.135, 0.8031, 0.5]], "relaxed_in": "r²SCAN+rVV10", "starting_structure": "a calculated one, made by putting other elements into a structure from the Materials Project or the Crystallography Open Database and relaxing it with the learned potential PET-OMat"}, "ground_state": {"method": "r²SCAN+rVV10", "program": "dft", "energy_above_hull_meV_per_atom": 25, "magnetic_order": "none"}, "notes_on_the_results": {"notes": ["By Löwdin's projections, Br1's p orbital along the axis of Vzz holds 1.85 electrons, and the two across it 1.85 each on average; Br2's p orbital along the axis of Vzz holds 1.81 electrons, and the two across it 1.81 each on average. These counts move charge from anions to cations, so they compare only between sites with like neighbours, and to about 0.03 electron. In our tests an imbalance of under 0.2 electron followed the gradient poorly."]}, "run_times": {"this_property": ["r²SCAN+rVV10 single point with electric field gradients (14 atoms, 108 k-points): 13 s on 16 vCPUs (Intel Xeon).", "r²SCAN+rVV10 single point (14 atoms, 108 k-points): 25 s on 16 vCPUs (Intel Xeon).", "Together these used 10 vCPU-minutes."]}}